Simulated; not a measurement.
{"formula": "Li4Al3Ge3O12Cl", "space_group": "P-43n", "property": "electric field gradients and quadrupole couplings", "method": {"name": "r²SCAN", "program": "dft", "known_error": "In our tests on 74 crystals, 83 quadrupole couplings of various elements lay typically 10% from the measured ones, and within 25% four times in five, though small ones can be far off."}, "notes": ["The gradients are for atoms at rest. Vzz is the tensor's principal value of largest size. A coupling is the size of eQVzz/h, for the isotope's tabulated quadrupole moment Q (Stone, IAEA, INDC(NDS)-0833, 2021).", "The remaining notes are on the crystal's structure and ground state.", "The gap in r²SCAN is typically 20 to 30% too narrow, by our tests."], "values": {"sites": {"Li": {"Vzz_1e21_V_per_m2": 0.025, "asymmetry": 0.0, "isotope": "7Li", "quadrupole_coupling_size_MHz": 0.024, "highest_NQR_line_MHz": 0.012}, "Al": {"Vzz_1e21_V_per_m2": 0.0}, "Ge": {"Vzz_1e21_V_per_m2": 0.41, "asymmetry": 0.0, "isotope": "73Ge", "quadrupole_coupling_size_MHz": 1.96, "highest_NQR_line_MHz": 0.327}, "O": {"Vzz_1e21_V_per_m2": 8.75, "asymmetry": 0.51, "isotope": "17O", "quadrupole_coupling_size_MHz": 5.42, "highest_NQR_line_MHz": 1.55}, "Cl": {"Vzz_1e21_V_per_m2": 0.0}}}, "structure": {"cell": {"a": 8.591}, "sites": [["Li", "8e", 0.1717, 0.1717, 0.1717], ["Al", "6c", 0.25, 0.5, 0], ["Ge", "6d", 0.25, 0, 0.5], ["O", "24i", 0.1002, 0.3634, 0.6371], ["Cl", "2a", 0, 0, 0]], "relaxed_in": "r²SCAN", "starting_structure": "a calculated one from the Materials Project"}, "ground_state": {"method": "r²SCAN", "program": "dft", "energy_above_hull_meV_per_atom": 12, "magnetic_order": "none"}, "notes_on_the_results": {"notes": ["At Al, Vzz is under 0.005 in size, and is counted as zero."]}, "run_times": {"this_property": ["r²SCAN single point with electric field gradients (46 atoms, 54 k-points): 25 s on 4 vCPUs (AMD EPYC)."]}}